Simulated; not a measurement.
{"pair": "Na–Na", "atomic_numbers": [11, 11], "series": ["Short-range repulsion between Na and another atom", "Short-range repulsion between two atoms of one element"], "about": "The energy of two neutral atoms as they're pushed together, over that of the separate atoms in the same method. It sets how an ion scatters and slows in plasma etching, sputtering and implantation. Each value is that of the lowest electronic state found with the nuclei at rest. A real collision can be too fast to stay in that state, and can eject electrons, and in a solid the neighbours change the last few eV.", "method": "All-electron calculations in PySCF, spin-unrestricted, with scalar relativity (spin-free X2C), Gaussian nuclei, density fitting and no spin–orbit coupling. The basis is Dyall's uncontracted all-electron triple-zeta one, to which we added even-tempered diffuse functions, and d and f functions in its gaps. It has no counterpoise correction. Of the functionals, r²SCAN is the main one, and only ωB97M-V has a term for dispersion.", "search": "At each distance r²SCAN searched the spins and the numbers of filled σ, π, δ and φ orbitals, in the like double-zeta basis, with real orbitals and the symmetry C2v. It moved one electron at a time, tried the neighbouring distances' configurations and orbitals, and tried opposite spins on the two atoms. The other methods ranked up to twelve of its configurations within 2 eV of its lowest, in that basis. Its own lowest few and each of theirs were then run in the triple-zeta basis, where each method gives its lowest. They all start from r²SCAN's orbitals, so they can miss a state that it puts higher or lacks, as where Hartree–Fock would part the two spins further, or slide into another of the same symmetry. No solution's stability was tested, so one may be a saddle point, and too high. For each free atom, up to eight within 2 eV were run in every method. A d-block atom was also run from every high-spin filling of its s and d orbitals, and of their hybrids. Under about 100 eV, Hartree–Fock then made a like search of its own for the pair, and gives the lower of its two results. MP2 and CCSD(T) weren't run on that search's states.", "correlated_methods": "CCSD(T) is unrestricted MP2 in the triple-zeta basis, plus the difference between CCSD(T) and MP2 in the double-zeta one, without its highest empty orbitals. For the pair it's the lowest over the configurations that are lowest in r²SCAN, ωB97M-V or MP2. A run with an amplitude over 0.6 has broken down, and isn't counted, for the pair or for an atom. CCSD(T) also needs the same Hartree–Fock determinant in both bases. So under 100 eV it isn't given where a jump in the difference between their MP2 correlation energies suggests otherwise, as at about 0.2% of points. MP2 and CCSD(T) correlate all 22 electrons.", "formulas": "ZBL, Kr–C and Molière aren't calculations of this pair. They're the general screened Coulomb formulas that simulators of sputtering and implantation use, with the last two on Firsov's screening length, as in SDTrimSP's manual (Mutzke et al., report IPP 2019-02).", "numerical_checks": "A sample of 89 pairs was searched again, about twice as widely. Atoms with open d shells are the hardest to search, and there is one such atom in 39 of those pairs, and two in 14. Of the sample's 1845 distances, the second search was over 0.05 eV lower at 5 (at worst by 0.08 eV, for Mg–La at 2.2 Å, or 4% of its energy of 2.11 eV), and the first at 4 (at worst by 0.12 eV, for Br–Zr at 2 Å, or 7.1% of its energy of -1.67 eV). At 24 test geometries of 12 pairs, a much finer grid, exact integrals on the same density, and dropping fewer nearly dependent functions each moved r²SCAN's repulsion by at most 0.004 eV, and at most 0.7%.", "lab_check": "This sort of pair hasn't been checked against measurements, which we have only for pairs of noble gases. Pairs of noble gases missed our check against 26 curves of 14 pairs, which were fitted to the scattering of fast beams between 1954 and 1974, and mostly come from one review (Leonas, Sov. Phys. Usp. 15, 266 (1973)). At the middles of those curves, from 0.4 to 78 eV, r²SCAN's closest approach is off by a mean 5.4% (the mark was 5%, the signed mean is +3.7% and the worst 13%), CCSD(T)'s by 5.4% and the ZBL formula's by 9.7%. In its changes between pairs, of a mean 0.61 Å, r²SCAN is off by 21% (the mark was a third), with the right sign in 219 of the 222 over 0.1 Å.", "free_atoms_in_r²SCAN": {"Na": {"spin": 1, "highest_filled_level_eV": -3.11}}, "energies_eV": [{"distance_Å": 0.1, "r²SCAN": 9154.0, "LDA": 9145.1, "PBE0": 9153.7, "ωB97M-V": 9156.3, "Hartree–Fock": 9160.6, "MP2": 9155.7, "CCSD(T)": 9156.1, "ZBL": 8759.7, "Kr–C": 9183.9, "Molière": 8763.0}, {"distance_Å": 0.125, "r²SCAN": 6429.3, "LDA": 6420.1, "PBE0": 6428.5, "ωB97M-V": 6430.8, "Hartree–Fock": 6436.8, "MP2": 6430.4, "CCSD(T)": 6430.7, "ZBL": 6114.9, "Kr–C": 6441.0, "Molière": 6158.3}, {"distance_Å": 0.15, "r²SCAN": 4756.4, "LDA": 4747.1, "PBE0": 4755.4, "ωB97M-V": 4757.5, "Hartree–Fock": 4763.3, "MP2": 4757.6, "CCSD(T)": 4757.8, "ZBL": 4479.5, "Kr–C": 4745.0, "Molière": 4543.3}, {"distance_Å": 0.2, "r²SCAN": 2873.6, "LDA": 2865.2, "PBE0": 2872.7, "ωB97M-V": 2874.5, "Hartree–Fock": 2879.8, "MP2": 2875.6, "CCSD(T)": 2875.5, "ZBL": 2638.6, "Kr–C": 2837.4, "Molière": 2725.5}, {"distance_Å": 0.25, "r²SCAN": 1855.0, "LDA": 1847.7, "PBE0": 1854.5, "ωB97M-V": 1856.1, "Hartree–Fock": 1861.7, "MP2": 1857.6, "CCSD(T)": 1857.4, "ZBL": 1684.5, "Kr–C": 1846.3, "Molière": 1785.9}, {"distance_Å": 0.3, "r²SCAN": 1234.6, "LDA": 1228.7, "PBE0": 1234.0, "ωB97M-V": 1235.3, "Hartree–Fock": 1239.4, "MP2": 1236.3, "CCSD(T)": 1236.1, "ZBL": 1134.4, "Kr–C": 1269.4, "Molière": 1243.7}, {"distance_Å": 0.35, "r²SCAN": 846.9, "LDA": 841.9, "PBE0": 846.2, "ωB97M-V": 847.3, "Hartree–Fock": 850.0, "MP2": 848.0, "CCSD(T)": 847.7, "ZBL": 794.3, "Kr–C": 907.1, "Molière": 905.4}, {"distance_Å": 0.4, "r²SCAN": 598.6, "LDA": 594.2, "PBE0": 597.8, "ωB97M-V": 598.8, "Hartree–Fock": 600.7, "MP2": 599.3, "CCSD(T)": 598.9, "ZBL": 573.3, "Kr–C": 667.1, "Molière": 681.6}, {"distance_Å": 0.45, "r²SCAN": 436.0, "LDA": 432.0, "PBE0": 435.2, "ωB97M-V": 436.1, "Hartree–Fock": 437.5, "MP2": 436.5, "CCSD(T)": 436.0, "ZBL": 424.1, "Kr–C": 501.7, "Molière": 526.4}, {"distance_Å": 0.5, "r²SCAN": 327.3, "LDA": 323.7, "PBE0": 326.5, "ωB97M-V": 327.4, "Hartree–Fock": 328.5, "MP2": 327.7, "CCSD(T)": 327.3, "ZBL": 320.1, "Kr–C": 384.2, "Molière": 414.7}, {"distance_Å": 0.6, "r²SCAN": 202.7, "LDA": 199.6, "PBE0": 201.9, "ωB97M-V": 202.6, "Hartree–Fock": 203.8, "MP2": 203.1, "CCSD(T)": 202.6, "ZBL": 191.5, "Kr–C": 235.2, "Molière": 268.8}, {"distance_Å": 0.7, "r²SCAN": 141.0, "LDA": 138.1, "PBE0": 140.6, "ωB97M-V": 141.0, "Hartree–Fock": 143.5, "MP2": 142.3, "CCSD(T)": 141.7, "ZBL": 120.5, "Kr–C": 150.7, "Molière": 181.4}, {"distance_Å": 0.8, "r²SCAN": 92.29, "LDA": 89.77, "PBE0": 92.05, "ωB97M-V": 92.08, "Hartree–Fock": 95.01, "MP2": 92.71, "CCSD(T)": 92.46, "ZBL": 78.74, "Kr–C": 100.0, "Molière": 125.8}, {"distance_Å": 0.9, "r²SCAN": 56.39, "LDA": 54.6, "PBE0": 56.11, "ωB97M-V": 56.13, "Hartree–Fock": 57.77, "MP2": 56.31, "CCSD(T)": 56.11, "ZBL": 52.99, "Kr–C": 68.33, "Molière": 88.9}, {"distance_Å": 1.0, "r²SCAN": 34.41, "LDA": 33.03, "PBE0": 34.23, "ωB97M-V": 34.19, "Hartree–Fock": 35.48, "MP2": 34.3, "CCSD(T)": 34.1, "ZBL": 36.5, "Kr–C": 47.76, "Molière": 63.71}, {"distance_Å": 1.1, "r²SCAN": 21.31, "LDA": 20.19, "PBE0": 21.21, "ωB97M-V": 21.11, "Hartree–Fock": 22.25, "MP2": 21.23, "CCSD(T)": 21.02, "ZBL": 25.63, "Kr–C": 34.02, "Molière": 46.16}, {"distance_Å": 1.2, "r²SCAN": 13.48, "LDA": 12.55, "PBE0": 13.42, "ωB97M-V": 13.29, "Hartree–Fock": 14.37, "MP2": 13.43, "CCSD(T)": 13.22, "ZBL": 18.29, "Kr–C": 24.62, "Molière": 33.74}, {"distance_Å": 1.3, "r²SCAN": 8.742, "LDA": 7.951, "PBE0": 8.711, "ωB97M-V": 8.559, "Hartree–Fock": 9.608, "MP2": 8.73, "CCSD(T)": 8.511, "ZBL": 13.24, "Kr–C": 18.05, "Molière": 24.83}, {"distance_Å": 1.4, "r²SCAN": 5.83, "LDA": 5.144, "PBE0": 5.81, "ωB97M-V": 5.644, "Hartree–Fock": 6.684, "MP2": 5.841, "CCSD(T)": 5.62, "ZBL": 9.701, "Kr–C": 13.37, "Molière": 18.39}, {"distance_Å": 1.5, "r²SCAN": 3.995, "LDA": 3.385, "PBE0": 3.976, "ωB97M-V": 3.802, "Hartree–Fock": 4.842, "MP2": 4.022, "CCSD(T)": 3.801, "ZBL": 7.191, "Kr–C": 9.992, "Molière": 13.69}, {"distance_Å": 1.6, "r²SCAN": 2.799, "LDA": 2.244, "PBE0": 2.774, "ωB97M-V": 2.597, "Hartree–Fock": 3.638, "MP2": 2.835, "CCSD(T)": 2.615, "ZBL": 5.387, "Kr–C": 7.523, "Molière": 10.24}, {"distance_Å": 1.8, "r²SCAN": 1.407, "LDA": 0.914, "PBE0": 1.357, "ωB97M-V": 1.181, "Hartree–Fock": 2.222, "MP2": 1.447, "CCSD(T)": 1.232, "ZBL": 3.111, "Kr–C": 4.34, "Molière": 5.791}, {"distance_Å": 2.0, "r²SCAN": 0.635, "LDA": 0.174, "PBE0": 0.558, "ωB97M-V": 0.386, "Hartree–Fock": 1.416, "MP2": 0.669, "CCSD(T)": 0.46, "ZBL": 1.86, "Kr–C": 2.549, "Molière": 3.316}, {"distance_Å": 2.2, "r²SCAN": 0.145, "LDA": -0.293, "PBE0": 0.045, "ωB97M-V": -0.121, "Hartree–Fock": 0.882, "MP2": 0.169, "CCSD(T)": -0.036, "ZBL": 1.145, "Kr–C": 1.517, "Molière": 1.918}, {"distance_Å": 2.4, "r²SCAN": -0.185, "LDA": -0.592, "PBE0": -0.294, "ωB97M-V": -0.451, "Hartree–Fock": 0.514, "MP2": -0.164, "CCSD(T)": -0.365, "ZBL": 0.724, "Kr–C": 0.912, "Molière": 1.119}, {"distance_Å": 2.6, "r²SCAN": -0.4, "LDA": -0.771, "PBE0": -0.509, "ωB97M-V": -0.647, "Hartree–Fock": 0.256, "MP2": -0.373, "CCSD(T)": -0.572, "ZBL": 0.468, "Kr–C": 0.553, "Molière": 0.657}], "closest_approach": {"about": "The turning point of a head-on collision with that energy in the centre-of-mass frame, by interpolating each method's energies.", "values": [{"energy_eV": 1, "distance_Å": {"r²SCAN": 1.893, "LDA": 1.783, "PBE0": 1.877, "ωB97M-V": 1.837, "Hartree–Fock": 2.149, "MP2": 1.903, "CCSD(T)": 1.85, "ZBL": 2.258, "Kr–C": 2.364, "Molière": 2.442}, "formulas'_errors_in_%_of_r²SCAN's_distance": {"ZBL": 19.3, "Kr–C": 24.9, "Molière": 29.0}, "of_the_methods_but_Hartree–Fock": {"spread_in_%_of_r²SCAN's_distance": 6.4, "against_ZBL": "all stop the atoms closer together"}}, {"energy_eV": 3, "distance_Å": {"r²SCAN": 1.58, "LDA": 1.529, "PBE0": 1.578, "ωB97M-V": 1.562, "Hartree–Fock": 1.675, "MP2": 1.583, "CCSD(T)": 1.563, "ZBL": 1.814, "Kr–C": 1.938, "Molière": 2.036}, "formulas'_errors_in_%_of_r²SCAN's_distance": {"ZBL": 14.8, "Kr–C": 22.7, "Molière": 28.9}, "of_the_methods_but_Hartree–Fock": {"spread_in_%_of_r²SCAN's_distance": 3.4, "against_ZBL": "all stop the atoms closer together"}}, {"energy_eV": 10, "distance_Å": {"r²SCAN": 1.268, "LDA": 1.249, "PBE0": 1.267, "ωB97M-V": 1.264, "Hartree–Fock": 1.29, "MP2": 1.268, "CCSD(T)": 1.263, "ZBL": 1.39, "Kr–C": 1.5, "Molière": 1.608}, "formulas'_errors_in_%_of_r²SCAN's_distance": {"ZBL": 9.6, "Kr–C": 18.3, "Molière": 26.8}, "of_the_methods_but_Hartree–Fock": {"spread_in_%_of_r²SCAN's_distance": 1.5, "against_ZBL": "all stop the atoms closer together"}}, {"energy_eV": 30, "distance_Å": {"r²SCAN": 1.028, "LDA": 1.019, "PBE0": 1.027, "ωB97M-V": 1.027, "Hartree–Fock": 1.035, "MP2": 1.028, "CCSD(T)": 1.026, "ZBL": 1.055, "Kr–C": 1.138, "Molière": 1.238}, "formulas'_errors_in_%_of_r²SCAN's_distance": {"ZBL": 2.6, "Kr–C": 10.7, "Molière": 20.4}, "of_the_methods_but_Hartree–Fock": {"spread_in_%_of_r²SCAN's_distance": 0.9, "against_ZBL": "all stop the atoms closer together"}}, {"energy_eV": 100, "distance_Å": {"r²SCAN": 0.782, "LDA": 0.776, "PBE0": 0.782, "ωB97M-V": 0.782, "Hartree–Fock": 0.788, "MP2": 0.783, "CCSD(T)": 0.783, "ZBL": 0.743, "Kr–C": 0.8, "Molière": 0.866}, "formulas'_errors_in_%_of_r²SCAN's_distance": {"ZBL": -5.0, "Kr–C": 2.3, "Molière": 10.7}, "of_the_methods_but_Hartree–Fock": {"spread_in_%_of_r²SCAN's_distance": 0.9, "against_ZBL": "all stop the atoms farther apart"}}, {"energy_eV": 300, "distance_Å": {"r²SCAN": 0.517, "LDA": 0.514, "PBE0": 0.516, "ωB97M-V": 0.517, "Hartree–Fock": 0.517, "MP2": 0.517, "CCSD(T)": 0.516, "ZBL": 0.512, "Kr–C": 0.549, "Molière": 0.574}, "formulas'_errors_in_%_of_r²SCAN's_distance": {"ZBL": -0.9, "Kr–C": 6.3, "Molière": 11.1}, "of_the_methods_but_Hartree–Fock": {"spread_in_%_of_r²SCAN's_distance": 0.5, "against_ZBL": "all stop the atoms farther apart"}}, {"energy_eV": 1000, "distance_Å": {"r²SCAN": 0.3275, "LDA": 0.3267, "PBE0": 0.3274, "ωB97M-V": 0.3275, "Hartree–Fock": 0.328, "MP2": 0.3276, "CCSD(T)": 0.3276, "ZBL": 0.3172, "Kr–C": 0.335, "Molière": 0.3337}, "formulas'_errors_in_%_of_r²SCAN's_distance": {"ZBL": -3.1, "Kr–C": 2.3, "Molière": 1.9}, "of_the_methods_but_Hartree–Fock": {"spread_in_%_of_r²SCAN's_distance": 0.3, "against_ZBL": "all stop the atoms farther apart"}}, {"energy_eV": 3000, "distance_Å": {"r²SCAN": 0.1954, "LDA": 0.1951, "PBE0": 0.1954, "ωB97M-V": 0.1954, "Hartree–Fock": 0.1956, "MP2": 0.1955, "CCSD(T)": 0.1954, "ZBL": 0.187, "Kr–C": 0.1941, "Molière": 0.1898}, "formulas'_errors_in_%_of_r²SCAN's_distance": {"ZBL": -4.3, "Kr–C": -0.7, "Molière": -2.9}, "of_the_methods_but_Hartree–Fock": {"spread_in_%_of_r²SCAN's_distance": 0.2, "against_ZBL": "all stop the atoms farther apart"}}]}, "momentum_transfer_cross_section": {"about": "The classical scattering integral of 1 − cos θ over the impact area, at that energy in the centre-of-mass frame, by our own quadrature. A calculated curve counts only where it's positive, so the pair's attraction is left out. The nuclear stopping is the energy that the moving atom loses to one at rest, integrated over the impact area, and so is that area times half its loss in a head-on collision. It's for the elements' mean masses, and leaves out electronic stopping.", "values": [{"energy_eV": 100, "area_Å²": {"r²SCAN": 2.3, "LDA": 2.27, "PBE0": 2.3, "ωB97M-V": 2.3, "Hartree–Fock": 2.32, "MP2": 2.3, "CCSD(T)": 2.3, "ZBL": 2.19, "Kr–C": 2.54, "Molière": 3.01}, "formulas'_errors_in_%_of_r²SCAN's_area": {"ZBL": -4.9, "Kr–C": 10.6, "Molière": 31.0}, "nuclear_stopping": {"Na on Na": {"energy_in_the_laboratory_eV": 200, "eV_Å²": {"r²SCAN": 230.0, "ZBL": 219.0}}}}, {"energy_eV": 300, "area_Å²": {"r²SCAN": 1.17, "LDA": 1.15, "PBE0": 1.16, "ωB97M-V": 1.17, "Hartree–Fock": 1.17, "MP2": 1.17, "CCSD(T)": 1.17, "ZBL": 1.09, "Kr–C": 1.26, "Molière": 1.43}, "formulas'_errors_in_%_of_r²SCAN's_area": {"ZBL": -6.6, "Kr–C": 8.0, "Molière": 22.7}, "nuclear_stopping": {"Na on Na": {"energy_in_the_laboratory_eV": 600, "eV_Å²": {"r²SCAN": 350.0, "ZBL": 326.0}}}}, {"energy_eV": 1000, "area_Å²": {"r²SCAN": 0.467, "LDA": 0.465, "PBE0": 0.467, "ωB97M-V": 0.468, "Hartree–Fock": 0.469, "MP2": 0.468, "CCSD(T)": 0.468, "ZBL": 0.447, "Kr–C": 0.507, "Molière": 0.527}, "formulas'_errors_in_%_of_r²SCAN's_area": {"ZBL": -4.3, "Kr–C": 8.6, "Molière": 12.7}, "nuclear_stopping": {"Na on Na": {"energy_in_the_laboratory_eV": 2000, "eV_Å²": {"r²SCAN": 467.0, "ZBL": 447.0}}}}, {"energy_eV": 3000, "area_Å²": {"r²SCAN": 0.186, "LDA": 0.185, "PBE0": 0.186, "ωB97M-V": 0.186, "Hartree–Fock": 0.187, "MP2": 0.186, "CCSD(T)": 0.186, "ZBL": 0.171, "Kr–C": 0.188, "Molière": 0.184}, "formulas'_errors_in_%_of_r²SCAN's_area": {"ZBL": -7.9, "Kr–C": 1.2, "Molière": -1.2}, "nuclear_stopping": {"Na on Na": {"energy_in_the_laboratory_eV": 6000, "eV_Å²": {"r²SCAN": 558.0, "ZBL": 514.0}}}}]}, "electronic_states": {"about": "In r²SCAN. The screening is the energy as a share of the bare nuclei's repulsion. The spin is the excess of electrons with one spin over those with the other, or 2S. Where S² is well over S(S + 1), the determinant mixes several spin states, and its spin needn't be the true ground state's. Other methods' spins are given where their lowest configuration's differs. A dipole is positive if the second atom's end is. The next configuration's energy is over the lowest's, and is given only where one that was run lies within 1 eV. It has to differ in its numbers of σ, π, δ or φ electrons, or of doubly filled orbitals.", "values": [{"distance_Å": 0.1, "screening": 0.525, "electrons": "12 σ, 10 π", "spin": 2, "S²": 2.26, "highest_filled_level_eV": -1.88, "spin_in_other_methods": {"Hartree–Fock": 4}, "next_configuration_eV": 0.42, "starts_tried": 19}, {"distance_Å": 0.125, "screening": 0.461, "electrons": "12 σ, 10 π", "spin": 2, "S²": 2.0, "highest_filled_level_eV": -2.02, "starts_tried": 11}, {"distance_Å": 0.15, "screening": 0.409, "electrons": "12 σ, 10 π", "spin": 2, "S²": 2.01, "highest_filled_level_eV": -3.77, "starts_tried": 9}, {"distance_Å": 0.2, "screening": 0.33, "electrons": "12 σ, 10 π", "spin": 2, "S²": 2.01, "highest_filled_level_eV": -9.71, "starts_tried": 8}, {"distance_Å": 0.25, "screening": 0.266, "electrons": "12 σ, 10 π", "spin": 2, "S²": 2.02, "highest_filled_level_eV": -7.02, "next_configuration_eV": 0.33, "starts_tried": 11}, {"distance_Å": 0.3, "screening": 0.213, "electrons": "12 σ, 10 π", "spin": 2, "S²": 2.03, "highest_filled_level_eV": -6.27, "next_configuration_eV": 0.67, "starts_tried": 10}, {"distance_Å": 0.35, "screening": 0.17, "electrons": "12 σ, 10 π", "spin": 2, "S²": 2.03, "highest_filled_level_eV": -5.92, "next_configuration_eV": 1.0, "starts_tried": 11}, {"distance_Å": 0.4, "screening": 0.137, "electrons": "12 σ, 10 π", "spin": 2, "S²": 2.03, "highest_filled_level_eV": -5.78, "starts_tried": 11}, {"distance_Å": 0.45, "screening": 0.113, "electrons": "12 σ, 10 π", "spin": 2, "S²": 2.03, "highest_filled_level_eV": -5.75, "starts_tried": 13}, {"distance_Å": 0.5, "screening": 0.0939, "electrons": "12 σ, 10 π", "spin": 2, "S²": 2.02, "highest_filled_level_eV": -5.47, "starts_tried": 14}, {"distance_Å": 0.6, "screening": 0.0698, "electrons": "12 σ, 10 π", "spin": 2, "S²": 2.01, "highest_filled_level_eV": -4.83, "starts_tried": 13}, {"distance_Å": 0.7, "screening": 0.0566, "electrons": "13 σ, 9 π", "spin": 2, "S²": 2.03, "highest_filled_level_eV": -4.07, "next_configuration_eV": 0.85, "starts_tried": 15}, {"distance_Å": 0.8, "screening": 0.0424, "electrons": "14 σ, 8 π", "spin": 0, "S²": 0.0, "highest_filled_level_eV": -4.44, "starts_tried": 9}, {"distance_Å": 0.9, "screening": 0.0291, "electrons": "14 σ, 8 π", "spin": 0, "S²": 0.0, "highest_filled_level_eV": -3.98, "starts_tried": 8}, {"distance_Å": 1.0, "screening": 0.0197, "electrons": "14 σ, 8 π", "spin": 0, "S²": 0.0, "highest_filled_level_eV": -3.9, "starts_tried": 8}, {"distance_Å": 1.1, "screening": 0.0135, "electrons": "14 σ, 8 π", "spin": 0, "S²": 0.0, "highest_filled_level_eV": -3.85, "starts_tried": 8}, {"distance_Å": 1.2, "screening": 0.00928, "electrons": "14 σ, 8 π", "spin": 0, "S²": 0.0, "highest_filled_level_eV": -3.8, "starts_tried": 8}, {"distance_Å": 1.3, "screening": 0.00652, "electrons": "14 σ, 8 π", "spin": 0, "S²": 0.0, "highest_filled_level_eV": -3.76, "starts_tried": 8}, {"distance_Å": 1.4, "screening": 0.00468, "electrons": "14 σ, 8 π", "spin": 0, "S²": 0.0, "highest_filled_level_eV": -3.72, "starts_tried": 8}, {"distance_Å": 1.5, "screening": 0.00344, "electrons": "14 σ, 8 π", "spin": 0, "S²": 0.0, "highest_filled_level_eV": -3.68, "starts_tried": 8}, {"distance_Å": 1.6, "screening": 0.00257, "electrons": "14 σ, 8 π", "spin": 0, "S²": 0.0, "highest_filled_level_eV": -3.64, "starts_tried": 8}, {"distance_Å": 1.8, "screening": 0.00145, "electrons": "14 σ, 8 π", "spin": 0, "S²": 0.0, "highest_filled_level_eV": -3.57, "starts_tried": 8}, {"distance_Å": 2.0, "screening": 0.000729, "electrons": "14 σ, 8 π", "spin": 0, "S²": 0.0, "highest_filled_level_eV": -3.49, "starts_tried": 8}, {"distance_Å": 2.2, "screening": 0.000183, "electrons": "14 σ, 8 π", "spin": 0, "S²": 0.0, "highest_filled_level_eV": -3.42, "starts_tried": 8}, {"distance_Å": 2.4, "screening": -0.000255, "electrons": "14 σ, 8 π", "spin": 0, "S²": 0.0, "highest_filled_level_eV": -3.35, "starts_tried": 8}, {"distance_Å": 2.6, "screening": -0.000598, "electrons": "14 σ, 8 π", "spin": 0, "S²": 0.0, "highest_filled_level_eV": -3.28, "starts_tried": 8}]}, "convergence_with_the_basis": [{"distance_Å": 0.2, "r²SCAN_eV": {"double_zeta": 2898.0, "triple_zeta": 2873.6, "quadruple_zeta": 2873.0}, "triple_over_quadruple_in_%": 0.0}, {"distance_Å": 0.5, "r²SCAN_eV": {"double_zeta": 330.6, "triple_zeta": 327.3, "quadruple_zeta": 327.0}, "triple_over_quadruple_in_%": 0.1}, {"distance_Å": 1.0, "r²SCAN_eV": {"double_zeta": 34.53, "triple_zeta": 34.41, "quadruple_zeta": 34.4}, "triple_over_quadruple_in_%": 0.0}, {"distance_Å": 1.6, "r²SCAN_eV": {"double_zeta": 2.809, "triple_zeta": 2.799, "quadruple_zeta": 2.798}, "triple_over_quadruple_in_%": 0.1}], "against_VASP": {"about": "How close VASP's PAW files can come. These are other runs than those above: r²SCAN without spin and with Fermi smearing of 0.3 eV, for the pair and its atoms, so that both codes treat spin and occupations alike. The values are free energies. VASP had its PBE-made files, a cubic box of 11 Å and the stated cutoff. Its error is against PySCF with all electrons, and includes those of its frozen cores, its overlapping spheres, its cutoff and its box, and that of PySCF's basis. The box's reached 3.5% in tests with Cs, at 3 eV. VASP's error is given as a percentage only where the all-electron repulsion is over 3 eV. A null is a run that didn't converge or finish, as VASP's may not where its spheres overlap far.", "values": [{"distance_Å": 0.6, "all_electrons_eV": 203.0, "VASP_eV": {"Na at 400 eV": 1.584, "Na_pv at 400 eV": 152.5, "Na_sv_GW at 900 eV": 370.9}, "error_in_%": {"Na at 400 eV": -99.2, "Na_pv at 400 eV": -24.9, "Na_sv_GW at 900 eV": 82.7}}, {"distance_Å": 0.7, "all_electrons_eV": 141.0, "VASP_eV": {"Na at 400 eV": 1.497, "Na_pv at 400 eV": 78.35, "Na_sv_GW at 900 eV": 214.2}, "error_in_%": {"Na at 400 eV": -98.9, "Na_pv at 400 eV": -44.4, "Na_sv_GW at 900 eV": 51.9}}, {"distance_Å": 0.8, "all_electrons_eV": 92.4, "VASP_eV": {"Na at 400 eV": 1.676, "Na_pv at 400 eV": 39.64, "Na_sv_GW at 900 eV": 119.0}, "error_in_%": {"Na at 400 eV": -98.2, "Na_pv at 400 eV": -57.1, "Na_sv_GW at 900 eV": 28.8}}, {"distance_Å": 0.9, "all_electrons_eV": 56.49, "VASP_eV": {"Na at 400 eV": 1.934, "Na_pv at 400 eV": 20.95, "Na_sv_GW at 900 eV": 66.3}, "error_in_%": {"Na at 400 eV": -96.6, "Na_pv at 400 eV": -62.9, "Na_sv_GW at 900 eV": 17.4}}, {"distance_Å": 1.0, "all_electrons_eV": 34.51, "VASP_eV": {"Na at 400 eV": 2.165, "Na_pv at 400 eV": 12.8, "Na_sv_GW at 900 eV": 38.53}, "error_in_%": {"Na at 400 eV": -93.7, "Na_pv at 400 eV": -62.9, "Na_sv_GW at 900 eV": 11.7}}, {"distance_Å": 1.1, "all_electrons_eV": 21.41, "VASP_eV": {"Na at 400 eV": 2.308, "Na_pv at 400 eV": 9.482, "Na_sv_GW at 900 eV": 23.68}, "error_in_%": {"Na at 400 eV": -89.2, "Na_pv at 400 eV": -55.7, "Na_sv_GW at 900 eV": 10.6}}, {"distance_Å": 1.2, "all_electrons_eV": 13.57, "VASP_eV": {"Na at 400 eV": 2.338, "Na_pv at 400 eV": 7.922, "Na_sv_GW at 900 eV": 15.16}, "error_in_%": {"Na at 400 eV": -82.8, "Na_pv at 400 eV": -41.6, "Na_sv_GW at 900 eV": 11.7}}, {"distance_Å": 1.3, "all_electrons_eV": 8.832, "VASP_eV": {"Na at 400 eV": 2.258, "Na_pv at 400 eV": 6.705, "Na_sv_GW at 900 eV": 9.923}, "error_in_%": {"Na at 400 eV": -74.4, "Na_pv at 400 eV": -24.1, "Na_sv_GW at 900 eV": 12.4}}, {"distance_Å": 1.4, "all_electrons_eV": 5.918, "VASP_eV": {"Na at 400 eV": 2.091, "Na_pv at 400 eV": 5.407, "Na_sv_GW at 900 eV": 6.627}, "error_in_%": {"Na at 400 eV": -64.7, "Na_pv at 400 eV": -8.6, "Na_sv_GW at 900 eV": 12.0}}, {"distance_Å": 1.5, "all_electrons_eV": 4.08, "VASP_eV": {"Na at 400 eV": 1.87, "Na_pv at 400 eV": 4.095, "Na_sv_GW at 900 eV": 4.486}, "error_in_%": {"Na at 400 eV": -54.2, "Na_pv at 400 eV": 0.4, "Na_sv_GW at 900 eV": 9.9}}, {"distance_Å": 1.6, "all_electrons_eV": 2.882, "VASP_eV": {"Na at 400 eV": 1.62, "Na_pv at 400 eV": 2.966, "Na_sv_GW at 900 eV": 3.066}}, {"distance_Å": 1.8, "all_electrons_eV": 1.486, "VASP_eV": {"Na at 400 eV": 1.094, "Na_pv at 400 eV": 1.509, "Na_sv_GW at 900 eV": 1.464}}]}, "run_times": ["a free atom's levels in PySCF, in r²SCAN and then Hartree–Fock, to choose its frozen core (1 atoms): 3 s on 16 vCPUs (AMD EPYC).", "all-electron runs of a free atom in PySCF: a search of its configurations in r²SCAN, and then LDA, PBE0, ωB97M-V, Hartree–Fock, MP2 and CCSD(T) (1 atoms): 11 s on 16 vCPUs (AMD EPYC).", "all-electron runs of the pair at each distance in PySCF: a search of its configurations in r²SCAN, and then LDA, PBE0, ωB97M-V, Hartree–Fock, MP2 and CCSD(T) (2 atoms): 727 s on 16 vCPUs (Intel Xeon).", "a search of the pair's configurations, in all-electron Hartree–Fock in PySCF (2 atoms): 41 s on 16 vCPUs (AMD EPYC).", "all-electron r²SCAN single points without spin in PySCF, of the pair and its atoms (2 atoms): 32 s on 16 vCPUs (AMD EPYC)."]}